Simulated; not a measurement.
{"formula": "C16H22N4NiO10S2", "space_group": "P-1", "property": "refractive index and optical absorption", "method": {"name": "r²SCAN+rVV10 by independent particles, moved to HSE06's gap, without excitons, local fields, phonons or spin–orbit coupling", "program": "dft", "known_error": "We have no test on magnets, and in our tests on 54 other crystals with direct gaps over 1.2 eV, it missed the refractive index measured below the gap by 3% on average."}, "notes": ["In a magnet one shift for all transitions is crude, and those within an ion's own shell, which colour many such crystals, are missing.", "The onsets share the error of HSE06's gap. In our tests on 44 magnetic insulators of 3d metals, HSE06 missed the measured gap, mostly an edge of absorption, by 0.7 eV on average, and was usually too wide.", "The remaining notes are on the crystal's structure and ground state.", "Without a U, the gap in r²SCAN+rVV10 of a compound with moments on an open d shell can be several times too narrow.", "r²SCAN+rVV10 can choose the wrong magnetic order, or give one to a crystal that really has none."], "caution": "The crystal's structure or ground state is in some doubt; see the notes after the results.", "structure": {"cell": {"a": 8.233, "b": 8.507, "c": 9.055, "alpha": 107.15, "beta": 102.87, "gamma": 111.88}, "sites": [["N", "2i", 0.2243, 0.9522, 0.0669], ["N", "2i", 0.4029, 0.8159, 0.0452], ["H", "2i", 0.0554, 0.7727, 0.2597], ["H", "2i", 0.0879, 0.0265, 0.7455], ["H", "2i", 0.1173, 0.1388, 0.341], ["H", "2i", 0.1504, 0.7248, 0.8402], ["H", "2i", 0.1993, 0.2952, 0.9698], ["H", "2i", 0.2987, 0.3417, 0.1504], ["H", "2i", 0.3355, 0.7262, 0.3396], ["H", "2i", 0.3526, 0.5443, 0.5003], ["H", "2i", 0.3945, 0.1533, 0.3207], ["H", "2i", 0.3818, 0.0185, 0.709], ["H", "2i", 0.4507, 0.729, 0.9907], ["Ni", "1a", 0, 0, 0], ["C", "2i", 0.0611, 0.6934, 0.3331], ["C", "2i", 0.0817, 0.4871, 0.5224], ["C", "2i", 0.0865, 0.3828, 0.6196], ["C", "2i", 0.2201, 0.6666, 0.3781], ["C", "2i", 0.2452, 0.8183, 0.9669], ["C", "2i", 0.2297, 0.565, 0.4692], ["C", "2i", 0.3761, 0.0387, 0.2156], ["C", "2i", 0.4887, 0.9554, 0.2035], ["O", "2i", -0.0011, 0.9209, 0.7571], ["O", "2i", 0.1719, 0.2828, 0.0665], ["O", "2i", 0.2562, 0.2508, 0.7886], ["O", "2i", 0.3133, 0.2565, 0.5377], ["O", "2i", 0.4465, 0.5462, 0.7857], ["S", "2i", 0.2907, 0.3569, 0.6867]], "relaxed_in": "r²SCAN+rVV10", "starting_structure": "a measured one from the Crystallography Open Database"}, "values": {"refractive_index_at_long_wavelengths": 1.71, "electronic_permittivity": 2.94, "refractive_index_at_589_nm": 1.75, "refractive_index_at_589_nm_by_polarisation": {"at 53° from b": 1.64, "at 32° from c": 1.79, "at 29° from a": 1.83}, "birefringence_at_long_wavelengths": 0.159, "birefringence_at_589_nm": 0.187, "abbe_number": 25, "onset_of_direct_absorption_at_1_per_μm_eV": 3.96, "onset_above_band_gap_eV": 0.26, "onset_of_direct_absorption_at_10_per_μm_eV": 4.35, "direct_absorption_at_589_nm_per_μm": 0, "efficiency_of_an_ideal_solar_cell_0.5_μm_thick_by_direct_absorption_percent": 0.2}, "ground_state": {"method": "r²SCAN+rVV10", "program": "dft", "energy_above_hull_meV_per_atom": 183, "magnetic_order": "ferromagnetic", "kind_of_order_is_decided_in_this_method": false}, "notes_on_the_results": {"notes": ["Every transition is moved up by 1.04 eV, which makes the least direct gap 3.71 eV, as in HSE06. That is also its band gap, to within 0.02 eV.", "The transition across r²SCAN+rVV10's least direct gap, at Γ, is forbidden or nearly so: its Kane energy 2|p|²/m is under 0.01 eV. The first transition at that point whose mean Kane energy is 1 eV or more lies 0.64 eV higher.", "Some polarisation reaches 1 per μm at 3.83 eV, and at 5.57 eV all of them do, a spread of 1.73 eV. The first polarisation lies at 34° from c and the last at 47° from b, 62° apart. In between, the strongest absorption falls back to 0.03 per μm, at 4.26 eV.", "Up to 11 eV, the mean ε₂, smoothed by 0.1 eV, has 6 peaks, of which the lowest in energy and the most prominent are 1.9 at 4.4 eV, 3.6 at 5.2 eV, 2.0 at 6.3 eV and 2.5 at 7.2 eV.", "The remaining notes are on the crystal's structure and ground state.", "Its volume ends 6% smaller than in the measured structure from which it began. The calculation leaves out thermal and zero-point expansion.", "The magnetic order is undecided, since the lowest states are too close to rank with confidence. The spins lie 8.2 Å or more apart and hardly couple, so they would be paramagnetic at all but the lowest temperatures."]}, "run_times": {"this_property": ["HSE06 single point with band energies (55 atoms, 18 k-points, bands at 6 k-points, spin-polarised): 90 s on 32 vCPUs (Intel Xeon).", "r²SCAN+rVV10 single point with independent-particle optics (55 atoms, 80 k-points, 233 bands, k·p interpolation between the k-points, spin-polarised): 3.0 min on 16 vCPUs (Intel Xeon).", "r²SCAN+rVV10 single point with independent-particle optics (55 atoms, 80 k-points, 1 k-point for the optics, 81 empty bands, spin-polarised): 3.4 min on 16 vCPUs (Intel Xeon).", "Together these used 2.5 vCPU-hours."]}}